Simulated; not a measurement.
{"material": "amorphous Ge₅₀As₁₂Te₃₈", "nominal_atomic_percent": {"As": 12.0, "Ge": 50.0, "Te": 38.0}, "how_its_cells_were_made": "A learned potential (a NEP) cooled 6 melts of about 100 atoms (starting temperature 1200 K) at 0.7 K/ps, under 0.3 GPa, and another, PET-MAD, annealed them. VASP, in r²SCAN+rVV10 without spin, then relaxed each glass's atoms and volume at 0 K. The melts were cooled under a load, which was chosen to bring six trial glasses near their measured densities. So fast a quench leaves more disorder than a real glass has, and the composition may really crystallise or unmix.", "cell": "Number 1 of 6. One cell's values scatter about the glass's.", "atoms_in_the_cell": {"As": 12, "Ge": 50, "Te": 38}, "structure": {"method": "A learned potential's quench, last relaxed in r²SCAN+rVV10 by our DFT code.", "cubic_cell_side_angstrom": 14.304, "positions_angstrom": {"As": [[1.61, 4.24, 6.45], [12.99, 6.42, 5.08], [3.6, 6.76, 11.91], [2.92, 10.32, 9.48], [0.16, 6.23, 12.33], [5.68, 3.43, 7.18], [3.36, 12.6, 4.82], [14.19, 2.37, 11.65], [0.08, 8.06, 10.65], [9.46, 3.56, 0.7], [5.84, 7.31, 8.72], [11.22, 6.3, 3.32]], "Ge": [[0.75, 5.22, 4.27], [5.08, 13.75, 10.87], [10.27, 10.93, 12.16], [13.74, 1.26, 9.43], [4.75, 1.41, 12.44], [3.12, 12.16, 7.26], [6.21, 9.4, 2.49], [7.79, 10.92, 5.73], [11.65, 2.73, 14.3], [2.45, 6.67, 2.78], [0.72, 12.69, 7.53], [13.82, 8.48, 3.92], [8.76, 11.79, 0.2], [3.91, 2.21, 3.62], [9.99, 13.72, 1.35], [11.91, 3.23, 11.94], [14.19, 3.2, 3.16], [2.32, 8.77, 11.24], [5.76, 7.63, 11.11], [8.12, 8.13, 8.84], [6.6, 5.05, 2.44], [8.99, 5.87, 9.53], [8.52, 1.25, 0.45], [5.19, 3.1, 1.71], [8.08, 10.62, 9.97], [9.85, 8.34, 12.28], [1.27, 13.82, 4.26], [2.91, 5.44, 9.92], [4.47, 9.25, 7.84], [9.17, 6.98, 4.62], [7.67, 5.44, 6.03], [5.65, 0.96, 7.22], [12.12, 5.66, 12.13], [13.42, 10.7, 10.71], [2.48, 2.42, 13.1], [0.68, 4.52, 10.67], [10.34, 3.94, 3.05], [8.25, 3.46, 9.12], [7.54, 13.3, 10.41], [14.01, 7.28, 8.16], [10.19, 10.93, 4.11], [2.23, 10.06, 2.05], [1.68, 1.46, 2.83], [10.09, 2.35, 10.5], [4.09, 11.47, 11.33], [6.0, 1.19, 0.29], [12.74, 10.68, 4.46], [4.41, 3.61, 9.3], [4.01, 14.09, 8.64], [3.86, 3.82, 5.5]], "Te": [[8.36, 7.86, 2.1], [10.04, 13.57, 3.96], [10.03, 4.75, 7.21], [12.76, 10.87, 13.23], [11.11, 6.92, 14.13], [11.25, 0.83, 8.76], [0.49, 13.18, 10.11], [3.25, 4.34, 0.54], [6.24, 10.07, 12.08], [7.09, 11.92, 2.39], [13.55, 4.3, 0.91], [11.01, 10.83, 9.57], [13.52, 10.61, 6.99], [11.97, 2.27, 4.22], [9.16, 0.43, 12.21], [13.34, 4.69, 8.67], [4.43, 8.35, 1.0], [0.24, 8.25, 1.39], [2.54, 1.84, 9.3], [12.3, 0.25, 0.42], [14.2, 0.51, 6.25], [10.37, 10.03, 1.55], [6.22, 11.28, 8.07], [5.63, 9.42, 5.02], [4.74, 13.3, 1.12], [6.1, 3.39, 11.27], [14.18, 12.12, 2.79], [4.86, 5.95, 4.33], [2.05, 8.8, 4.61], [8.02, 0.22, 8.04], [7.98, 3.44, 4.23], [2.17, 10.75, 13.03], [7.79, 6.62, 12.48], [11.2, 7.18, 10.2], [9.46, 8.85, 6.6], [1.96, 0.32, 0.47], [2.37, 6.57, 7.54], [5.28, 0.13, 4.68]]}}, "density": {"method": "The volume that VASP's r²SCAN+rVV10 gave after the learned potential's quench.", "known_error": "It was about 4% under the measured density in 32 chalcogenide glasses and films.", "g_per_cm3": 5.32}, "thermal_conductivity": {"method": "Calculated by the harmonic theory of Allen and Feldman, in r²SCAN+rVV10 without spin, by our plane-wave PAW DFT code. That relaxed the cell's atoms again at its volume, to 0.003 eV/Å, and found its force constants by perturbation theory, at 300 eV and Γ. They were interpolated to 4×4×4 wavevectors. The long-ranged forces of the Born charges are left out in this cell, where the filled and empty levels at that k-point, which may be a defect's, lie within 0.5 eV, and the levels there are smeared by 0.05 eV. A mode's diffusivity sums its couplings to the others by the heat flux, and we gave that sum's delta function a Gaussian's standard deviation of 0.39 meV, which is four spacings of the lower half of the modes. The modes have Bose–Einstein statistics, and the structure is frozen at every temperature. Anharmonicity, the long free paths of sound waves, any electrons' heat and a film's interfaces are left out.", "known_error": "It usually reads low, and it failed its check on changes. For about 35 chalcogenide glasses and films at room temperature, it gave a median of about 0.75 of the measured value, and 0.6 to 1.15 for eight in ten. Most bulk selenides read about 0.7, as did Ge₂Sb₂Te₅, the best-measured film, while one laboratory's films and two Te-rich glasses mostly read high. It followed the changes among bulk Ge–Ga–Se glasses, but among like tellurides it did worse than assuming none. Other temperatures are unchecked, and many such glasses soften or crystallise below 600 K.", "at_300_k_w_per_m_k": 0.163, "along_x_y_and_z_at_300_k_w_per_m_k": [0.177, 0.167, 0.146], "by_temperature_w_per_m_k": {"100 K": 0.149, "150 K": 0.157, "200 K": 0.161, "250 K": 0.162, "300 K": 0.163, "400 K": 0.164, "500 K": 0.165, "600 K": 0.165}}, "run_times": ["r²SCAN+rVV10 relaxation, perturbation theory and Allen–Feldman sums in our DFT code (100 atoms): 948 s on 16 vCPUs (AMD EPYC)."]}